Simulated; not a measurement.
{"formula": "Ca3Zr3WN8", "space_group": "R-3m", "property": "electric field gradients and quadrupole couplings", "method": {"name": "r²SCAN", "program": "dft", "known_error": "In our tests on 74 crystals, 83 quadrupole couplings of various elements lay typically 10% from the measured ones, and within 25% four times in five, though small ones can be far off."}, "notes": ["The gradients are for atoms at rest. Vzz is the tensor's principal value of largest size. A coupling is the size of eQVzz/h, for the isotope's tabulated quadrupole moment Q (Stone, IAEA, INDC(NDS)-0833, 2021). A site's number counts its element's sites in the structure's order.", "Spin–orbit coupling is left out, which can move the gradients at and beside W. In our tests it moved some heavy elements' by next to nothing, and Bi's in Bi₂Se₃ by over half.", "We haven't compared a gradient at W with measurement, so the known error doesn't cover it."], "values": {"sites": {"Ca": {"Vzz_1e21_V_per_m2": -2.97, "asymmetry": 0.03, "isotope": "43Ca", "quadrupole_coupling_size_MHz": 2.93, "highest_NQR_line_MHz": 0.627}, "Zr": {"Vzz_1e21_V_per_m2": 4.81, "asymmetry": 0.62, "isotope": "91Zr", "quadrupole_coupling_size_MHz": 20.5, "highest_NQR_line_MHz": 5.77}, "W": {"Vzz_1e21_V_per_m2": 3.23, "asymmetry": 0.0}, "N1": {"Vzz_1e21_V_per_m2": 0.83, "asymmetry": 0.0, "Vzz_axis": "along c", "isotope": "14N", "quadrupole_coupling_size_MHz": 0.409, "highest_NQR_line_MHz": 0.306}, "N2": {"Vzz_1e21_V_per_m2": 0.51, "asymmetry": 0.47, "Vzz_axis": "at 74° to its shortest bond (to W)", "isotope": "14N", "quadrupole_coupling_size_MHz": 0.253, "highest_NQR_line_MHz": 0.219}}}, "structure": {"cell": {"a": 6.464, "c": 16.846}, "sites": [["Ca", "9d", 0.5, 0, 0.5], ["Zr", "9e", 0.5, 0, 0], ["W", "3a", 0, 0, 0], ["N", "6c", 0, 0, 0.2621], ["N", "18h", 0.1543, 0.8457, 0.0664]], "relaxed_in": "r²SCAN", "starting_structure": "a calculated one from the Alexandria database"}, "ground_state": {"method": "r²SCAN", "program": "dft", "energy_above_hull_meV_per_atom": 50, "magnetic_order": "none"}, "notes_on_the_results": {"notes": ["By Löwdin's projections, N1's p orbital along the axis of Vzz holds 1.42 electrons, and the two across it 1.45 each on average; N2's p orbital along the axis of Vzz holds 1.40 electrons, and the two across it 1.43 each on average. These counts move charge from anions to cations, so they compare only between sites with like neighbours, and to about 0.03 electron. In our tests an imbalance of under 0.2 electron followed the gradient poorly.", "The remaining notes are on the crystal's structure and ground state.", "At its size, the gap in r²SCAN is typically 20 to 40% too narrow, by our tests, and can be under half the real one."]}, "run_times": {"this_property": ["r²SCAN single point with electric field gradients (15 atoms, 6×6×6 k-mesh): 14 s on 4 vCPUs (AMD EPYC).", "r²SCAN single point (15 atoms, 6×6×6 k-mesh): 18 s on 4 vCPUs (AMD EPYC).", "Together these used 2.1 vCPU-minutes."]}}